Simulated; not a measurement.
{"formula": "Ba2GdInSe5", "space_group": "Cmc2_1", "property": "relaxed structure and ground state", "method": {"name": "revPBE+D3", "program": "dft", "in_general": "The crystal is relaxed with density functional theory in a plane-wave PAW code, using revPBE+D3, with spin. That is revPBE, a GGA functional, with the D3(BJ) correction for dispersion forces. DFT starts from a learned potential's guess (PET-MAD or PET-OMat) where that lies near the starting structure, and from the starting structure too where the guess goes far. A few collinear magnetic orders are tried wherever a moment survives, and the relaxation keeps the starting symmetry unless such an order lowers it. All this is at 0 K, for perfectly ordered crystals, without zero-point energy, spin–orbit coupling or a Hubbard U."}, "values": {"volume_Å3_per_atom": 29.05, "density_g_per_cm3": 5.98, "formation_energy_eV_per_atom": -1.678, "band_gap_eV": 1.17, "least_direct_gap_eV": 1.17, "magnetic_order": "antiferromagnetic", "net_spin_moment_μB_per_formula_unit": 0.0, "largest_atomic_spin_moment_μB": 6.89}, "structure": {"cell": {"a": 4.264, "b": 18.59, "c": 13.195}, "sites": [["Ba", "4a", 0, 0.1171, 0], ["Ba", "4a", 0, 0.1324, 0.3685], ["Gd", "4a", 0, 0.2104, 0.667], ["In", "4a", 0, 0.4515, 0.2448], ["Se", "4a", 0, 0.0484, 0.6289], ["Se", "4a", 0, 0.2914, 0.024], ["Se", "4a", 0, 0.3132, 0.3177], ["Se", "4a", 0, 0.3598, 0.6821], ["Se", "4a", 0, 0.4936, 0.9212]], "relaxed_in": "revPBE+D3", "starting_structure": "a measured one from the Crystallography Open Database", "before_relaxation": {"space_group": "Cmc2_1", "cell": {"a": 4.269, "b": 18.79, "c": 13.269}, "sites": [["Ba", "4a", 0, 0.1166, 0], ["Ba", "4a", 0, 0.1319, 0.3678], ["Gd", "4a", 0, 0.2109, 0.664], ["In", "4a", 0, 0.4485, 0.2447], ["Se", "4a", 0, 0.0491, 0.6321], ["Se", "4a", 0, 0.2909, 0.0217], ["Se", "4a", 0, 0.3138, 0.314], ["Se", "4a", 0, 0.3581, 0.6814], ["Se", "4a", 0, 0.495, 0.9157]]}}, "measured": ["Measured at 153 K: a = 4.269 Å, b = 18.790 Å and c = 13.269 Å (Yin et al., Inorganic Chemistry, 2012; COD 4329521). The relaxed volume is 1.7% smaller. In the measured cell, the relaxed fractional coordinates put every atom within 0.07 Å of its measured place."], "notes_on_the_results": {"notes": ["Relaxed Ba₂GdInSe₅: space group Cmc2_1, 18 atoms in the primitive cell, 29.05 Å³ per atom, 5.98 g/cm³", "Neighbours: Ba1 and Ba2 have 8 Se at 3.24 to 3.77 Å. Gd has 6 Se at 2.79 to 3.05 Å [GdSe₆ octahedron, angles 83 to 97°]. In has 4 Se (1 at 2.54, 2 at 2.62 and 1 at 2.74 Å) [InSe₄, with angles of 93, 102, 109 and 122°]. Se1 has 2 In at 2.62 Å (109° apart), 1 Gd at 3.05 Å and 2 Ba at 3.52 and 3.77 Å. Se2 has 2 Gd at 2.85 Å (97° apart) and 3 Ba (1 at 3.26 and 2 at 3.28 Å). Se3 has 1 In at 2.74 Å, 2 Gd at 2.95 Å and 3 Ba (1 at 3.43 and 2 at 3.47 Å). Se4 has 1 Gd at 2.79 Å and 4 Ba (2 at 3.24 and 2 at 3.26 Å). Se5 has 1 In at 2.54 Å and 4 Ba (2 at 3.24 and 2 at 3.30 Å). The shortest Gd–In distance is 3.83 Å.", "Formation energy: −1.678 eV per atom, from bcc Ba (space group Im-3m), hcp Gd (space group P6_3/mmc, antiferromagnetic in revPBE+D3, unlike the real metal), fcc In (space group Fm-3m, not its usual form) and trigonal Se (space group P3_121).", "Magnetism: antiferromagnetic, with no net moment. Spins are opposed in all of the Gd–Gd pairs at 4.26 Å. The spins form (110) layers 1.8 to 2.4 Å apart, two up and two down. The moments within atomic spheres, whose radii are about 0.4 of each atom's shortest bond and so grow with it, are Gd ±6.89 μB.", "This is the lowest state found from seven collinear starts. On the structure relaxed from parallel spins, rougher runs with fewer k-points give the states these energies in meV per Gd, by the share of Gd–Gd pairs that are opposed: this order (all at 4.26 Å, half at 7.09 Å and half at 9.54 Å), −2.2; none at 4.26 Å, all at 7.09 Å and none at 9.54 Å, −0.2; none at 4.26 Å, all at 7.09 Å and all at 9.54 Å, −0.2; none at 4.26 Å, half at 7.09 Å and all at 9.54 Å, −0.1; parallel, 0. With the full k-points, and relaxed only where that promised a gain, this state lies 2.1 meV per Gd below parallel spins. Relaxing this order promised next to no gain, so its structure is the one to which the parallel start relaxed. The list leaves out further states, from −0.1 up.", "Band gap (revPBE+D3): 1.17 eV, direct. That is in the zone of the magnetic cell, which is twice as large as the crystal's primitive cell and folds its bands."]}, "run_times": {"this_calculation": ["revPBE+D3 single point, 8 runs (spin-polarised): from 20 s (18 atoms, 24 k-points, light settings) to 72 s (18 atoms, 80 k-points) on 4 vCPUs, summing to 4.8 min.", "revPBE+D3 single point, 4 runs (36 atoms, spin-polarised): from 21 s (12 k-points, light settings) to 47 s (40 k-points) on 16 vCPUs, summing to 1.9 min.", "revPBE+D3 relaxation (18 atoms, 20 k-points, spin-polarised, 7 steps): 36 s on 16 vCPUs (Intel Xeon).", "revPBE+D3 single point with band energies, 2 runs (36 atoms, 40 k-points, spin-polarised): 82 s (bands at 5 k-points) and 3.0 min (bands at 55 k-points) on 16 vCPUs.", "s-dftd3, D3 dispersion energies at several volumes (18 atoms): 1 s on 4 vCPUs (AMD EPYC).", "Together these used 2.2 vCPU-hours."]}}